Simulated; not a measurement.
{"material": "amorphous Hf₀.₇Zr₀.₃O₁.₄₅N₀.₃₆ on GaN", "family": "amorphous insulators on GaN and silicon carbide", "design": {"channel": "GaN", "host": "Hf", "guest": "Zr", "share": 0.3, "nitrogen": 0.2}, "what": "one cell of amorphous Hf₀.₇Zr₀.₃O₁.₄₅N₀.₃₆", "formula": "Hf26Zr11N14O53", "method": "Quenched from the melt with the learned potential PET-MAD, which also gave the vibrations, and relaxed with its cell in r²SCAN (our DFT code). The gap with vibrations is from one snapshot, so its difference from the gap at rest is noisy. A gap is at Γ. It passes over one filled level for every 20 anions, and up to as many empty ones that are spread over fewer than ten atoms. The optical permittivity is from r²SCAN in VASP.", "check_against_measurements": {"summary": "Barriers for holes were compared with 18 photoemission values from three groups, mostly of simple oxides on GaN. A change of insulator within one group's values was 0.63 eV off, against 1.03 eV for predicting no change, but among the metal oxides alone it was hardly better than predicting no change. Barriers for electrons failed the same check (1.6 eV off, no better than no change), and oxynitrides, the interface's own dipole and the other properties are unchecked.", "properties": {"barrier for holes": {"bar": "missed, with an error in a change of 0.63 eV, where 0.5 was allowed and predicting no change gives 1.03", "least_change_taken_as_resolved": "0.65 eV"}}, "failed": {"barrier for electrons": "an error in a change of 1.63 eV, against a bar of 0.50 and 1.60 for predicting no change"}}, "known_limit": "Against 12 measured cases on GaN and SiC, ten of this method's conduction edges were within about 0.8 eV, as often high as low. MgO's was about 3 eV too low, and that of an oxide of Al and Ti 1.5 eV too high. So a change in the barrier for electrons between insulators was no better than predicting none.", "caveats": ["By our own rule, a cell is partly crystallised if its cations' strongest Bragg peak is over half a perfect crystal's. Glassy ones have 0.15 to 0.4 of it, and some lie between.", "The hybrid's gaps of these glasses can miss those of real films by about 2 eV either way. Silica's is 9.9 eV against a measured 8.9 (Afanas'ev and Stesmans, 2000), and MgO's barriers on GaN are 2.3 eV for holes and 0.1 for electrons, against a measured 1.2 and 2.8 (Supardan and colleagues, 2019)."], "quench_ps": 13.8, "partly_crystallised": false, "density_g_cm3": 7.993, "optical_permittivity_zz": 4.893, "gap_ev": {"r2scan": 3.381, "hse06": 4.227, "dielectric_dependent_pbe0": 4.601, "dielectric_dependent_pbe0_with_vibrations": 4.397}, "cations": {"Hf": {"anions_around": 6.231, "median_bond_angstrom": 2.111}, "Zr": {"anions_around": 6.273, "median_bond_angstrom": 2.143}}, "largest_force_left_ev_angstrom": 0.042, "structure_from_learned_potential": {"lattice_angstrom": [[11.224, 0.0, 0.0], [0.0, 11.224, 0.0], [0.0, 0.0, 11.224]], "sites_fractional": [["O", 0.6377, 0.0068, 0.6489], ["Hf", 0.5208, 0.6035, 0.1856], ["Hf", 0.0284, 0.8888, 0.7441], ["Hf", 0.3415, 0.1672, 0.7933], ["O", 0.8263, 0.563, 0.9501], ["O", 0.7664, 0.0687, 0.9834], ["O", 0.3766, 0.588, 0.784], ["Hf", 0.686, 0.1391, 0.3231], ["Hf", 0.19, 0.2816, 0.0125], ["Zr", 0.0076, 0.4765, 0.9992], ["O", 0.2577, 0.029, 0.3085], ["N", 0.178, 0.5232, 0.9134], ["Hf", 0.6434, 0.5067, 0.9257], ["Hf", 0.0436, 0.6202, 0.6635], ["O", 0.2202, 0.7643, 0.04], ["O", 0.1891, 0.7841, 0.3629], ["O", 0.6852, 0.3332, 0.9262], ["O", 0.5392, 0.2294, 0.5884], ["Hf", 0.6316, 0.2709, 0.736], ["O", 0.3472, 0.2909, 0.1491], ["Hf", 0.0107, 0.797, 0.2892], ["Hf", 0.6704, 0.823, 0.3005], ["O", 0.4933, 0.7409, 0.311], ["O", 0.8868, 0.4334, 0.1543], ["N", 0.361, 0.914, 0.4819], ["Zr", 0.6794, 0.8347, 0.5888], ["O", 0.1665, 0.1595, 0.8362], ["Zr", 0.3469, 0.8488, 0.3163], ["O", 0.9772, 0.6476, 0.3889], ["Hf", 0.525, 0.8912, 0.0263], ["N", 0.6209, 0.762, 0.115], ["O", 0.6919, 0.2506, 0.1747], ["Zr", 0.6392, 0.1849, 0.0143], ["N", 0.8214, 0.8558, 0.7122], ["O", 0.396, 0.0413, 0.6777], ["N", 0.0139, 0.3137, 0.9297], ["O", 0.3363, 0.588, 0.1632], ["Hf", 0.38, 0.1241, 0.2101], ["O", 0.4158, 0.7866, 0.923], ["O", 0.6045, 0.9325, 0.8777], ["N", 0.0511, 0.9116, 0.14], ["Zr", 0.1721, 0.3365, 0.5207], ["Hf", 0.2674, 0.4496, 0.7699], ["O", 0.3469, 0.0069, 0.8976], ["O", 0.0716, 0.0139, 0.6129], ["O", 0.5052, 0.0865, 0.0805], ["Hf", 0.814, 0.6088, 0.4661], ["O", 0.9125, 0.1032, 0.2091], ["O", 0.8775, 0.5823, 0.6351], ["Hf", 0.8237, 0.713, 0.8309], ["O", 0.6595, 0.6429, 0.5593], ["N", 0.1321, 0.412, 0.1382], ["Zr", 0.4943, 0.0443, 0.5208], ["N", 0.0106, 0.7052, 0.8224], ["O", 0.9383, 0.0347, 0.8123], ["O", 0.056, 0.7764, 0.5849], ["O", 0.1556, 0.4604, 0.3754], ["N", 0.5019, 0.1391, 0.3553], ["O", 0.2286, 0.8524, 0.7022], ["Hf", 0.2873, 0.4286, 0.2465], ["N", 0.1972, 0.1195, 0.0979], ["O", 0.509, 0.7841, 0.6635], ["O", 0.5302, 0.1816, 0.846], ["O", 0.4624, 0.4818, 0.5522], ["O", 0.0332, 0.9602, 0.3909], ["Hf", 0.3201, 0.6298, 0.9742], ["Hf", 0.5282, 0.5952, 0.6713], ["Hf", 0.9976, 0.2006, 0.7897], ["Zr", 0.0112, 0.5019, 0.2735], ["N", 0.8522, 0.8098, 0.9845], ["O", 0.671, 0.5169, 0.1104], ["Hf", 0.8527, 0.9632, 0.1153], ["Zr", 0.7507, 0.0091, 0.7966], ["O", 0.1071, 0.9123, 0.9017], ["Hf", 0.7978, 0.6738, 0.1127], ["O", 0.0226, 0.2481, 0.6139], ["Hf", 0.2285, 0.9543, 0.0235], ["O", 0.8044, 0.1122, 0.4527], ["O", 0.3198, 0.3142, 0.3999], ["O", 0.3268, 0.3201, 0.8953], ["Hf", 0.0868, 0.0749, 0.2406], ["O", 0.8655, 0.4504, 0.3825], ["O", 0.7119, 0.6135, 0.2992], ["Hf", 0.041, 0.7679, 0.0044], ["N", 0.1535, 0.4816, 0.6309], ["O", 0.7875, 0.7898, 0.4499], ["O", 0.6686, 0.3182, 0.3914], ["O", 0.3753, 0.9236, 0.1439], ["O", 0.7906, 0.1924, 0.7458], ["O", 0.4921, 0.4559, 0.2885], ["Zr", 0.1821, 0.8949, 0.5191], ["O", 0.6525, 0.6498, 0.8131], ["O", 0.59, 0.4425, 0.7541], ["O", 0.289, 0.2857, 0.6592], ["Hf", 0.9733, 0.1126, 0.4932], ["Zr", 0.4936, 0.3443, 0.4453], ["Hf", 0.3915, 0.879, 0.7615], ["N", 0.9968, 0.6478, 0.142], ["N", 0.8399, 0.8169, 0.2285], ["O", 0.0791, 0.2035, 0.3871], ["O", 0.486, 0.5549, 0.002], ["O", 0.6883, 0.9898, 0.213], ["O", 0.6108, 0.9294, 0.4373], ["Zr", 0.7361, 0.4175, 0.2532]]}, "structure_after_r2scan": {"lattice_angstrom": [[11.06, -0.046, -0.103], [-0.046, 11.35, -0.314], [-0.103, -0.314, 11.078]], "sites_fractional": [["O", 0.5836, 0.982, 0.6705], ["Hf", 0.5316, 0.5951, 0.1858], ["Hf", 0.0625, 0.8977, 0.7478], ["Hf", 0.3347, 0.1808, 0.7834], ["O", 0.8393, 0.5567, 0.9382], ["O", 0.7705, 0.0626, 0.99], ["O", 0.3552, 0.5698, 0.7958], ["Hf", 0.6986, 0.138, 0.3124], ["Hf", 0.199, 0.2664, 0.0177], ["Zr", 0.0086, 0.4685, 0.0021], ["O", 0.2534, 0.0333, 0.334], ["N", 0.1536, 0.5768, 0.9373], ["Hf", 0.6486, 0.5013, 0.9184], ["Hf", 0.0395, 0.6433, 0.6159], ["O", 0.2335, 0.7739, 0.0742], ["O", 0.1886, 0.7887, 0.3686], ["O", 0.6892, 0.3258, 0.9184], ["O", 0.5354, 0.2299, 0.5867], ["Hf", 0.6373, 0.2658, 0.7337], ["O", 0.3501, 0.2899, 0.135], ["Hf", 0.012, 0.7936, 0.299], ["Hf", 0.671, 0.8219, 0.3044], ["O", 0.5008, 0.7331, 0.3151], ["O", 0.8966, 0.42, 0.1493], ["N", 0.3831, 0.8994, 0.4718], ["Zr", 0.6451, 0.8172, 0.5885], ["O", 0.167, 0.1462, 0.8468], ["Zr", 0.3473, 0.8309, 0.307], ["O", 0.9792, 0.6461, 0.4171], ["Hf", 0.5449, 0.9017, 0.0538], ["N", 0.6223, 0.752, 0.1148], ["O", 0.7007, 0.2461, 0.1651], ["Zr", 0.6339, 0.1781, 0.0048], ["N", 0.7842, 0.8442, 0.7109], ["O", 0.3594, 0.0622, 0.6453], ["N", 0.0529, 0.3405, 0.8798], ["O", 0.3427, 0.5888, 0.1659], ["Hf", 0.3733, 0.1357, 0.2279], ["O", 0.405, 0.8145, 0.9357], ["O", 0.5939, 0.9461, 0.8914], ["N", 0.0457, 0.9055, 0.1519], ["Zr", 0.1644, 0.3444, 0.5175], ["Hf", 0.2114, 0.4526, 0.791], ["O", 0.3541, 0.0305, 0.8926], ["O", 0.0701, 0.0461, 0.6272], ["O", 0.5021, 0.1033, 0.0898], ["Hf", 0.7937, 0.6013, 0.4667], ["O", 0.8996, 0.0935, 0.23], ["O", 0.8681, 0.5952, 0.6379], ["Hf", 0.8308, 0.7008, 0.8081], ["O", 0.6377, 0.6268, 0.5596], ["N", 0.1364, 0.404, 0.1338], ["Zr", 0.4937, 0.0473, 0.5124], ["N", 0.0183, 0.7236, 0.7902], ["O", 0.9428, 0.0237, 0.8205], ["O", 0.0732, 0.8116, 0.5754], ["O", 0.1703, 0.4666, 0.3739], ["N", 0.5153, 0.1406, 0.354], ["O", 0.2469, 0.8828, 0.7054], ["Hf", 0.2971, 0.4292, 0.2417], ["N", 0.2035, 0.1084, 0.1087], ["O", 0.4873, 0.7615, 0.6804], ["O", 0.5231, 0.1841, 0.8346], ["O", 0.4412, 0.4697, 0.5446], ["O", 0.034, 0.9668, 0.4008], ["Hf", 0.3303, 0.6442, 0.978], ["Hf", 0.5048, 0.5788, 0.6764], ["Hf", 0.0058, 0.1877, 0.771], ["Zr", 0.0163, 0.5022, 0.2775], ["N", 0.8629, 0.7958, 0.9814], ["O", 0.6834, 0.5122, 0.1015], ["Hf", 0.8608, 0.9485, 0.1143], ["Zr", 0.7542, 0.9985, 0.8024], ["O", 0.1213, 0.8987, 0.9188], ["Hf", 0.8049, 0.6752, 0.1034], ["O", 0.01, 0.2618, 0.6085], ["Hf", 0.259, 0.9502, 0.02], ["O", 0.7938, 0.1193, 0.4614], ["O", 0.3242, 0.2945, 0.3725], ["O", 0.3131, 0.3333, 0.8957], ["Hf", 0.0874, 0.0659, 0.2459], ["O", 0.87, 0.4506, 0.3782], ["O", 0.7028, 0.5989, 0.3006], ["Hf", 0.0616, 0.748, 0.9961], ["N", 0.1344, 0.4931, 0.6287], ["O", 0.7721, 0.7743, 0.4566], ["O", 0.6767, 0.3188, 0.3869], ["O", 0.3943, 0.9355, 0.1643], ["O", 0.7906, 0.1697, 0.7385], ["O", 0.4971, 0.4456, 0.2801], ["Zr", 0.2047, 0.9287, 0.5201], ["O", 0.6524, 0.6395, 0.8133], ["O", 0.5905, 0.4343, 0.7448], ["O", 0.2627, 0.2974, 0.6625], ["Hf", 0.9676, 0.1192, 0.4889], ["Zr", 0.4995, 0.335, 0.4362], ["Hf", 0.4263, 0.9118, 0.765], ["N", 0.9981, 0.6442, 0.1568], ["N", 0.8388, 0.8152, 0.2333], ["O", 0.0746, 0.2115, 0.3869], ["O", 0.4907, 0.5534, 0.9979], ["O", 0.6723, 0.9763, 0.2009], ["O", 0.6237, 0.9352, 0.4434], ["Zr", 0.7413, 0.4109, 0.2435]]}, "run_times": ["r²SCAN and HSE06 on the channel's crystal in our DFT code (4 atoms): 11 s on 16 vCPUs (Intel Xeon).", "melt, quench and vibrations of the glass with PET-MAD, 6 runs (104 atoms): 1,671 to 1,793 s each on 4 vCPUs (AMD EPYC).", "r²SCAN relaxation of the glass in our DFT code, 6 runs (104 atoms): 135 to 798 s each on 16 vCPUs (AMD EPYC, Intel Xeon).", "levels of the glass in our DFT code, once with HSE06 and twice with dielectric-dependent PBE0, 6 runs (104 atoms): 417 to 1,026 s each on 16 vCPUs (AMD EPYC, Intel Xeon).", "melt and quench of the insulator on the channel with PET-MAD, 10 runs (289 atoms): 794 to 3,330 s each on 16 vCPUs (AMD EPYC, Intel Xeon).", "r²SCAN relaxation of the stack in our DFT code, 10 runs (379 atoms): 607 to 1,836 s each on 16 vCPUs (AMD EPYC, Intel Xeon)."]}